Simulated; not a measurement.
{"formula": "CsK3Ag2P2", "space_group": "Pm", "property": "band gap", "method": {"name": "HSE06, without phonons or spin–orbit coupling, but for the values that name the coupling", "program": "dft", "known_error": "In our tests on 80 compounds of Cu or Ag, HSE06 missed the measured gap by 0.35 eV on average, and was usually too narrow."}, "structure": {"cell": {"a": 6.211, "b": 5.954, "c": 6.545, "beta": 104.88}, "sites": [["Cs", "1a", 0, 0, 0], ["K", "1a", 0.3505, 0, 0.6679], ["K", "1b", 0.0851, 0.5, 0.3706], ["K", "1b", 0.7406, 0.5, 0.7024], ["Ag", "2c", 0.548, 0.2521, 0.1894], ["P", "1a", 0.7772, 0, 0.4513], ["P", "1b", 0.3123, 0.5, 0.9277]], "relaxed_in": "r²SCAN+rVV10", "starting_structure": "a calculated one from the Open Quantum Materials Database"}, "values": {"band_gap_eV": 1.74, "gap_type": "direct", "valence_top_at": "Γ", "conduction_bottom_at": "Γ", "least_direct_gap_eV": 1.74, "band_gap_with_spin_orbit_eV": 1.73}, "ground_state": {"method": "r²SCAN+rVV10", "program": "dft", "energy_above_hull_meV_per_atom": 19, "band_gap_eV": 1.34, "magnetic_order": "none"}, "notes_on_the_results": {"notes": ["The gap with spin–orbit coupling is HSE06's, less the 0.01 eV that the coupling takes from the gap in r²SCAN on this structure."]}, "run_times": {"this_property": ["HSE06 single point with band energies (8 atoms, 80 k-points, bands at 3 k-points): 31 s on 16 vCPUs (Intel Xeon).", "r²SCAN single point, 2 runs (8 atoms): 7 s (36 k-points) and 21 s (168 k-points) on 4 vCPUs (Intel Xeon).", "r²SCAN single point with band energies, 2 runs (8 atoms, 36 k-points): 12 s (bands at 5 k-points) and 41 s (bands at 111 k-points) on 4 vCPUs (Intel Xeon).", "r²SCAN+SOC single point with band energies (8 atoms, 36 k-points, with a search for the band edges over many further k-points): 45 s on 16 vCPUs (Intel Xeon).", "Together these used 26 vCPU-minutes.", "Of these, the runs added for a study of the band edges with spin–orbit coupling (methods run: r²SCAN, r²SCAN+SOC) used 17 vCPU-minutes.", "A calculation may also rest on runs that weren't added for it."]}}